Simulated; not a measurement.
{"formula": "Ce4Tm11S22", "space_group": "C2/m", "property": "a calculation that gave no result", "of": {"calculation": "small strains"}, "method": {"name": "small strains, for the crystal as relaxed in r²SCAN", "program": "Our DFT code for the ground state"}, "notes": ["The remaining notes are on the crystal's structure and ground state.", "Tm is calculated as trivalent, with its 4f electrons held in the core, so their moment and levels are left out. Its PAW file is pslibrary's, regenerated with an added f projector that was set by agreement with VASP.", "r²SCAN leaves the 4f electron of trivalent Ce at the Fermi level, which can make an insulator a metal. A partly filled 4f shell has several states in r²SCAN, and a calculation can end in one that is up to 0.1 eV per atom above the lowest.", "r²SCAN can give a metal moments that are too large, or that the real one lacks, and can choose the wrong order."], "caution": "The crystal's structure or ground state is in some doubt; see the notes after the results.", "structure": {"cell": {"a": 38.855, "b": 3.922, "c": 11.272, "beta": 91.44}, "sites": [["Ce", "4i", 0.1048, 0, 0.0123], ["Ce", "4i", 0.3671, 0, 0.3492], ["Tm", "2a", 0, 0, 0], ["Tm", "4i", 0.0699, 0, 0.3608], ["Tm", "4i", 0.2027, 0, 0.9416], ["Tm", "4i", 0.2637, 0, 0.3525], ["Tm", "4i", 0.3421, 0, 0.6994], ["Tm", "4i", 0.4619, 0, 0.2698], ["S", "4i", 0.008, 0, 0.2403], ["S", "4i", 0.0872, 0, 0.753], ["S", "4i", 0.1351, 0, 0.4504], ["S", "4i", 0.1691, 0, 0.1514], ["S", "4i", 0.1897, 0, 0.6907], ["S", "4i", 0.255, 0, 0.1197], ["S", "4i", 0.2802, 0, 0.5901], ["S", "4i", 0.3497, 0, 0.092], ["S", "4i", 0.407, 0, 0.7862], ["S", "4i", 0.4442, 0, 0.4927], ["S", "4i", 0.4537, 0, 0.0307]], "relaxed_in": "r²SCAN", "starting_structure": "a calculated one from the Materials Project"}, "ground_state": {"method": "r²SCAN", "program": "our DFT code", "energy_above_hull_meV_per_atom": 0, "magnetic_order_without_the_4f_moments_of_Tm": "antiferromagnetic", "kind_of_order_is_decided_in_this_method": false}, "notes_on_the_results": {"notes": ["It was stopped before it finished.", "The remaining notes are on the crystal's structure and ground state.", "The magnetic order is undecided, since the lowest states are too close to rank with confidence.", "The ground state's Fermi level lies about 0.8 eV above a gap of about 0.9 eV, with 5 electrons between them for every 37 atoms."]}, "run_times": {"this_calculation": ["Our DFT code, r²SCAN relaxation in a fixed cell, with its SCF unconverged, 26 runs (74 atoms, 72 k-points, spin-polarised): 79 min to 4.9 h each on 32 vCPUs, summing to 77 h."]}}